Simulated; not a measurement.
{"formula": "Y(NH3)(BH4)3", "space_group": "Cmc2_1", "property": "Seebeck coefficient against doping and temperature", "of": {"carriers": "electrons"}, "method": {"name": "Boltzmann equation at a constant relaxation time, on HSE06's bands with spin–orbit coupling, as our own script fitted them to its levels and r²SCAN's", "program": "The DFT code and BoltzTraP2 26.3.1", "known_error": "In our only tests with gaps over 1 eV in r²SCAN, on three oxides and TiCoSb, whose gaps reach 2.2 eV, it fell short of all 14 measured coefficients, typically by a third. Our checks add no k-points between the lines that a note describes, so a value can occasionally be off by several times what they show, above all where many bands cross near an edge, as in a supercell."}, "notes": ["Each mass is that of one parabolic band with as many electrons and the same conductivity or Seebeck coefficient.", "While one sign of carrier conducts, the coefficient depends on how the relaxation time changes with energy, and not on its length. The second set of values has scattering in proportion to the density of states, which in doped crystals missed measurements by more, nearly always falling short, and sometimes had the wrong sign.", "The highest power factor is sought among the dopings of 10¹⁷ to 10²¹ per cm³ that give the coefficient the carriers' own sign, and leave the Fermi level within 0.5 eV of the gap.", "Doping only moves the Fermi level in the static crystal's bands, which is crude at 10²¹ per cm³. Phonon drag and polarons are left out, and whether the crystal can be so doped or so heated isn't calculated.", "The remaining notes are on the crystal's structure and ground state.", "The gap in r²SCAN+rVV10 is typically 20 to 30% too narrow, by our tests."], "caution": "Some of these results are doubtful; see the notes after them.", "structure": {"cell": {"a": 7.768, "b": 7.661, "c": 11.564}, "sites": [["N", "4a", 0, 0.2343, -0.0099], ["H", "4a", 0, 0.0854, 0.3421], ["H", "4a", 0, 0.1031, 0.9744], ["H", "4a", 0, 0.1653, 0.5079], ["H", "8b", 0.1052, 0.283, 0.9486], ["H", "8b", 0.1272, 0.2993, 0.3842], ["H", "8b", 0.1276, 0.0266, 0.1714], ["H", "8b", 0.1488, 0.4858, 0.5927], ["H", "8b", 0.1642, 0.4769, 0.7688], ["H", "8b", 0.2065, 0.2673, 0.674], ["Y", "4a", 0, 0.2939, 0.1988], ["B", "4a", 0, 0.21, 0.4087], ["B", "8b", 0.2231, 0.4259, 0.6766]], "relaxed_in": "r²SCAN+rVV10", "starting_structure": "a calculated one from the Materials Project"}, "values": {"net_doping_per_cm3": [1e+18, 1e+19, 1e+20, 1e+21], "seebeck_coefficient_microvolt_per_K": {"300 K": [-557, -360, -174, -32], "600 K": [-633, -435, -239, -62], "900 K": [-671, -472, -275, -86]}, "seebeck_coefficient_with_scattering_by_density_of_states_microvolt_per_K": {"300 K": [-508, -313, -144, -27], "600 K": [-607, -410, -219, -52], "900 K": [-652, -454, -258, -71]}, "seebeck_coefficient_by_axis_microvolt_per_K": {"a": {"300 K": [-558, -361, -174, -30], "600 K": [-633, -434, -238, -59], "900 K": [-669, -470, -272, -82]}, "b": {"300 K": [-558, -361, -175, -34], "600 K": [-635, -437, -241, -65], "900 K": [-674, -476, -278, -91]}, "c": {"300 K": [-485, -287, -94, null], "600 K": [null, null, null, null], "900 K": [null, null, null, null]}}, "conductivity_over_relaxation_time_1e18_per_ohm_m_s": {"300 K": [0.031, 0.31, 3.0, 27], "600 K": [0.03, 0.3, 2.9, 27], "900 K": [0.029, 0.29, 2.8, 26]}, "conductivity_over_relaxation_time_by_axis_1e18_per_ohm_m_s": {"a": {"300 K": [0.052, 0.52, 5.2, 46], "600 K": [0.051, 0.51, 5.0, 45], "900 K": [0.049, 0.49, 4.8, 43]}, "b": {"300 K": [0.038, 0.38, 3.8, 36], "600 K": [0.037, 0.37, 3.7, 35], "900 K": [0.037, 0.37, 3.6, 34]}, "c": {"300 K": [0.0018, 0.017, 0.12, null], "600 K": [null, null, null, null], "900 K": [null, null, null, null]}}, "fermi_level_above_the_conduction_band_bottom_eV": {"300 K": [-0.1, -0.04, 0.04, 0.24], "600 K": [-0.25, -0.13, 0.0, 0.24], "900 K": [-0.43, -0.25, -0.06, 0.23]}, "conductivity_mass_in_electron_masses": {"300 K": [0.92, 0.92, 0.93, 1.0], "600 K": [0.95, 0.95, 0.96, 1.1], "900 K": [0.99, 0.99, 0.99, 1.1]}, "seebeck_mass_in_electron_masses": {"300 K": [1.6, 1.6, 1.6, 1.1], "600 K": [1.5, 1.5, 1.4, 1.0], "900 K": [1.3, 1.3, 1.3, 1.0]}, "highest_power_factor_over_relaxation_time_1e10_W_per_m_K2_s": {"300 K": 9.3, "600 K": 19, "900 K": 28}, "doping_at_that_power_factor_per_cm3": {"300 K": 1e+20, "600 K": 2e+20, "900 K": 3e+20}, "seebeck_coefficient_at_that_power_factor_microvolt_per_K": {"300 K": -148, "600 K": -166, "900 K": -171}, "gap_of_these_bands_eV": 5.94}, "ground_state": {"method": "r²SCAN+rVV10", "program": "dft", "energy_above_hull_meV_per_atom": 8, "magnetic_order": "none"}, "notes_on_the_results": {"notes": ["The bands are r²SCAN's, corrected by a fit to HSE06's own levels at 44 k-points. Near the edges the fit misses a point that is left out of it by about 3 meV, on average.", "The bands have a gap of 5.94 eV, against a gap of 5.11 eV in r²SCAN with spin–orbit coupling.", "Within 0.3 eV of their bottom, the conduction bands have minima at Γ (one valley) and at the zone-boundary point k = (0, 0, 0.5) (one valley, 0.03 eV higher). Here k is in the reciprocal axes of the conventional cell. Valleys with a barrier of under 15 meV between them count as one. Where two bands cross, the interpolation can make the crossing look like a valley.", "The sums count the calculated bands' states within 1.2 eV of the band edges, with BoltzTraP2's limit on the Fermi function's argument (fd._FD_XMAX) set to 60. For the second set, our script finds the mean squared velocity at each energy in bins of 0.005 meV, on up to eight randomly shifted k-meshes.", "BoltzTraP2 interpolated the bands from 333 k-points that symmetry leaves distinct, and misses further points near the edges by about 1 meV. The crystal's lattice planes lie up to 11.6 Å apart, so each k-point near a band edge was put on a line of 12 across the zone, at right angles to those planes. As a check, the sums were repeated with lines of half as many, and with a Fourier series that is smoother from one line to the next, each time with other random shifts. That changes the given tables of Seebeck coefficients and conductivities by 3% or less, with a coefficient's size taken as at least 86 μV/K and at most 500. The values along an axis are null wherever it conducts under 2% as well as the best, since the fit's errors of a few meV can exceed the bands' own dispersion along it.", "The values without an axis are for grains of all orientations side by side. It can conduct under 5% as well along c as it does at best, so the coefficient there is of little use."]}, "run_times": {"this_property": ["r²SCAN single point (40 atoms, 36 k-points): 17 s on 4 vCPUs (AMD EPYC).", "r²SCAN single point (40 atoms, 144 k-points): 11 s on 16 vCPUs (AMD EPYC).", "r²SCAN single point with band energies, 2 runs (40 atoms, 36 k-points): 9 s (bands at 18 k-points) and 11 s (bands at 38 k-points) on 16 vCPUs (AMD EPYC).", "r²SCAN single point with band energies (40 atoms, 36 k-points, bands at 7 k-points): 17 s on 4 vCPUs (AMD EPYC).", "r²SCAN+SOC single point with band energies, 6 runs (40 atoms, 36 k-points): from 8 s (bands at 7 k-points) to 86 s (bands at 106 k-points) on 16 vCPUs, summing to 3.0 min.", "Gaussian-process model of a hybrid's correction to the bands, 3 runs: 1 to 3 s each on 4 vCPUs (Intel Xeon), summing to 6 s.", "HSE06+SOC single point with band energies, 2 runs (40 atoms, 16 k-points, light settings): 1.7 min (bands at 16 k-points) and 2.5 min (bands at 21 k-points) on 16 vCPUs (AMD EPYC).", "r²SCAN+SOC single point with band energies, 2 runs (40 atoms, 36 k-points): 60 s (bands at 107 k-points) and 2.8 min (bands at 108 k-points) on 16 vCPUs (Intel Xeon).", "BoltzTraP2, band interpolation and Boltzmann transport, 3 runs (40 atoms, 34 bands): from 23 s to 31 s (both of those: 333 irreducible k-points) on 4 vCPUs (AMD EPYC), summing to 80 s.", "BoltzTraP2, band interpolation and search for valleys (40 atoms, 34 bands, 124 irreducible k-points): 3 s on 4 vCPUs (AMD EPYC).", "Together these used 3.2 vCPU-hours."]}}